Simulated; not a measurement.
{"formula": "KSi2P3", "space_group": "C2/c", "property": "point defect", "of": {"defect": "O on P's site", "site": ["P", "8f", 0.1719, 0.0624, 0.9364]}, "method": {"name": "HSE06 supercell at one k-point, with the atoms held where r²SCAN left them after a search in PBEsol, and corrected for its size", "program": "VASP 6.6.1, with our DFT code for the band gap and the permittivities, and pydefect 0.10.1 for the correction", "known_error": "Twenty donors' levels were 0.13 eV from measured ones on average, but the eight deeper than 0.1 eV were 0.3 off and the worst 1.2."}, "notes": ["Only the nearest neighbours are listed, so longer bonds may be left out.", "A shallow level's depth isn't the hybrid's own, since the model takes its mass and permittivity from the study in r²SCAN.", "The remaining notes are on the crystal's structure and ground state.", "The gap in r²SCAN is typically 20 to 30% too narrow, by our tests."], "caution": "Some of these results are doubtful; see the notes after them.", "structure": {"cell": {"a": 10.17, "b": 10.169, "c": 21.15, "beta": 96.91}, "sites": [["K", "8f", 0.0791, 0.1877, 0.0678], ["K", "8f", 0.1703, 0.4371, 0.432], ["Si", "4e", 0, 0.0605, 0.25], ["Si", "4e", 0, 0.5643, 0.25], ["Si", "8f", 0.0311, 0.1876, 0.874], ["Si", "8f", 0.2191, 0.4376, 0.6265], ["Si", "8f", 0.2481, 0.1876, 0.75], ["P", "8f", 0.0786, 0.3129, 0.5637], ["P", "8f", 0.1019, 0.4306, 0.185], ["P", "8f", 0.1155, 0.0554, 0.6838], ["P", "8f", 0.1345, 0.1942, 0.3151], ["P", "8f", 0.1487, 0.3197, 0.8162], ["P", "8f", 0.1719, 0.0624, 0.9364]], "relaxed_in": "r²SCAN", "starting_structure": "a measured one from the Crystallography Open Database"}, "values": {"host_band_gap_eV": 1.68, "stable_charges": [1, 0], "transition_levels": [{"charges": "+1/0", "above_valence_band_eV": 1.64, "below_conduction_band_eV": 0.04, "kind": "shallow donor"}]}, "ground_state": {"method": "r²SCAN", "program": "our DFT code", "energy_above_hull_meV_per_atom": 0, "magnetic_order": "none"}, "notes_on_the_results": {"notes": ["Charges from +1 to −1 were calculated, in a supercell of 96 atoms whose images lie 10.2 Å apart. There, at one mean-value k-point, away from Γ, VASP relaxed twelve defect structures with PBEsol, and then, with r²SCAN, the best at each charge that the defect held. A relaxation stops, often at its first step in the second functional, once it is predicted to gain under 4 meV more in the first or 8 meV in the second, and that gain is counted. One that runs out of steps may have up to 50 meV left. The size correction (after Kumagai and Oba) uses a static permittivity of 8.9 to 11.3 by axis. Of three sites it is on the one that is lowest at a charge of +1, by 0.78 and 0.89 eV in PBEsol. Its other charges were started only there, and on another site its levels may differ. Of the six sites that P has, only three were calculated.", "VASP then ran HSE06 on three of the defect's structures and on the perfect cell, with the atoms held. Those are the states that were stable in r²SCAN or might become so, and the hybrid hasn't tested any other charge. The valence-band top is the perfect cell's highest level, moved by r²SCAN's step from its k-point to the true top, and the gap of 1.7 eV is HSE06's by our DFT code.", "As the Fermi level rises through the gap, the defect's charge goes from +1 to 0. (+1/0) is shallow: no deeper state of its electron was found, and a hydrogen-like model with a calculated band mass of 0.34 free-electron masses binds it by roughly 0.043 eV. No negative state was found to be stable in the gap (though the crossing (+1/−1) lies only 0.23 eV inside the conduction band).", "Counting from the valence-band top, the study from r²SCAN's energies, in the same gap, has (+1/0) shallow, about 0.043 eV from the conduction-band bottom by a hydrogen-like model.", "At a charge of +1, it has 2 Si at 1.74 Å, where P had 2 Si at 2.23 Å, and lies 0.7 Å off the site.", "In HSE06 some of the charge is in a band at a charge of 0, so that state is left out.", "These further numbers aren't settled. A state at a charge of 0 isn't counted, since some of the charge is in a band. If it is counted, then by HSE06's own states, at +1, 0 and −1, (+1/0) lies 0.06 eV inside the conduction band. The energy of so spread an electron depends on the cell. At its one k-point, the perfect crystal's lowest empty level lies 0.38 eV above the conduction-band bottom, and the electron gains up to 0.06 eV by exchange with itself."]}, "run_times": {"this_property": ["Our DFT code, r²SCAN single point (48 atoms, 15 k-points): 9 s on 16 vCPUs (AMD EPYC).", "Our DFT code, HSE06 single point with band energies (48 atoms, 9 k-points, bands at 1 k-point): 3.2 min on 32 vCPUs (Intel Xeon).", "Our DFT code, r²SCAN single point with band energies (48 atoms, 18 k-points, bands at 4 k-points): 28 s on 4 vCPUs (Intel Xeon 6975P-C).", "Our DFT code, r²SCAN DFPT Γ-point phonons, permittivity and Born charges with their ground state (48 atoms, 24 k-points, further k-points of its own for the field's response): 5.1 min on 16 vCPUs (AMD EPYC).", "pydefect, finite-size charge corrections, 14 runs: 2 to 4 s each on 4 vCPUs, summing to 32 s.", "Its runs, timed or not, include those on the perfect crystal, and the semilocal search for the defect's structures."]}}